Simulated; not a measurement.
{"formula": "La4Bi3N2", "space_group": "C2/m", "property": "optical response and colour of a metal", "method": {"name": "r²SCAN+rVV10", "program": "dft", "known_error": "In our tests on 21 metals, its reflectance near 633 nm missed the measured one by 4 percentage points in the median, but by 19 to 28 in copper, TiN and AuAl₂, and in an earlier test by 38 in VN."}, "notes": ["The spectrum is that of independent particles, without local fields or spin–orbit coupling. The free electrons' damping isn't calculated, but taken as 0.1 eV. The transitions between bands are smeared by 0.1 eV, and their lifetimes, which would smooth peaks and dips, are left out.", "A reflectance is a flat surface's at normal incidence, and the colour is that of its mirror reflection in daylight. They and ε are means over polarisations. The film is free-standing and has that mean ε, and the sunlight is AM1.5G. The sphere is far smaller than the wavelength, and a value for a range is a mean over photon energy. The dip is the lowest clear local minimum from 390 to 750 nm, and its place is only rough.", "r²SCAN+rVV10 misplaces the f levels of La, so the transitions from or to them are unreliable.", "The lowest plasmon is taken as the first energy at which ε₁ rises through zero with an ε₂ under 2, or under 5 if that zero is sharp. The strongest peak of energy loss can lie far higher. Over 8 eV ε₁ often grazes zero, so the plasmon can be many eV wide, and another zero could have counted. Its energy hasn't been tested against measurement."], "values": {"unscreened_plasma_energy_of_free_electrons_eV": 2.06, "least_unscreened_plasma_energy_over_polarisations_eV": 1.0, "polarisation_of_plasmon_and_onset": "in the direction in which the crystal conducts best", "lowest_plasmon_eV": 12.36, "interband_onset_eV": null, "reflectance_percent": {"450 nm": 33, "550 nm": 33, "633 nm": 32, "650 nm": 31}, "permittivity_at_633_nm": {"ε1": 9.7, "ε2": 7.1}, "dip_in_reflectance": {"wavelength_nm": 720, "reflectance_percent": 28}, "interband_ε2": {"0.5 eV": 14, "0.75 eV": 8.4, "1 eV": 7.8, "1.25 eV": 8.6, "1.5 eV": 6.9, "2 eV": 7.4, "3 eV": 9.6, "5 eV": 8.8}, "colour_CIELAB": {"L*": 64, "a*": -2, "b*": -1, "C*": 2}, "sunlight_absorbed_by_an_opaque_piece_percent": 64, "daylight_through_a_10_nm_film_percent": 43, "width_of_hyperbolic_range_eV": 0.21, "absorption_of_a_small_sphere_in_water_um2_per_um3": {"400 to 700 nm": 11, "700 to 1350 nm": 8.0}, "mean_interband_ε2_from_800_to_2500_nm": 8.5}, "structure": {"cell": {"a": 14.997, "b": 4.288, "c": 10.322, "beta": 124.69}, "sites": [["La", "4i", 0.1259, 0, 0.3984], ["La", "4i", 0.3042, 0, 0.8463], ["Bi", "2a", 0, 0, 0], ["Bi", "4i", 0.4156, 0, 0.3256], ["N", "4i", 0.3024, 0, 0.6374]], "relaxed_in": "r²SCAN+rVV10", "starting_structure": "a calculated one from the Alexandria database"}, "ground_state": {"method": "r²SCAN+rVV10", "program": "dft", "energy_above_hull_meV_per_atom": 109, "magnetic_order": "none"}, "notes_on_the_results": {"notes": ["The free electrons' plasma energy is 2.06 eV (3.0 along b, 1.7 nearly perpendicular to the bc plane and 1.0 at 9° from c). The plasmon is given for light polarised in the direction in which the crystal conducts best. That polarisation's ε₁ first rises through zero at 1.38 eV, but with an ε₂ of 6.8 that is too damped to count as a plasmon. The lowest zero that is sharp, or has little loss, is the plasmon at 12.36 eV.", "Up to 8 eV, the mean ε₂ of the transitions between bands has a local peak of 12 at 3.3 eV. For light polarised in the direction in which the crystal conducts best, the ε₂ of the transitions between bands is already over 1 at 0.3 eV, the lowest energy that is looked at, so no onset is given. A clear window, in which it stays under 1 just above the plasmon, is looked for only where the plasmon lies under 5 eV.", "At 633 nm, by axis, ε is 4.8 + 3.9i along b, 12 + 9.7i nearly perpendicular to the bc plane and 13 + 7.9i at 7° from c. Depending on the polarisation, the reflectance runs from 21 to 40%, a contrast of 19 points.", "Between 0.5 and 5 eV, a small sphere of it in water absorbs with its most prominent peak at 1.60 eV, where its cross-section for each volume is 9.8 μm² per μm³ and ε is 1.2 + 5.4i for the polarisation that absorbs most. By 5 eV that cross-section has risen further, to 52. The sphere's plasmon needs ε₁ near −3.5 and a small ε₂.", "From 0.54 eV to 0.75 eV the crystal is hyperbolic: ε₁ is negative for one polarisation and positive for another, and in both larger in size than ε₂. The loss matters least at 0.70 eV, where ε is −15 + 12i along b and 12 + 9.6i at 16° from c. Its lower end is set by the positive ε₁, and just beyond it ε is 11 + 11i at 9° from c. Its upper end is set by the negative ε₁, and just beyond it ε is −11 + 12i along b."]}, "run_times": {"this_property": ["r²SCAN+rVV10 single point with independent-particle optics (9 atoms, 240 k-points, 172 bands, k·p interpolation between the k-points): 56 s on 16 vCPUs (AMD EPYC)."]}}